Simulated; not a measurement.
{"formula": "Tl3Ac3US8", "space_group": "R-3m", "property": "relaxed structure and formation energy", "method": {"name": "r²SCAN+rVV10", "program": "dft", "known_error": "On compounds of Pa to Cm in our tests, with or without rVV10, it missed over 50 measured formation enthalpies by 0.07 to 0.08 eV per atom and 147 volumes by 2.2% on average."}, "notes": ["A learned potential took the relaxation's first steps, and DFT finished it. No distortion of lower symmetry was looked for, except any that an order of spins or orbitals brings, so the crystal may be unstable against one.", "The values with spin–orbit coupling rest on a further run, with no atom moved and the spins started along c. All the others leave it out. With Pa to Cm we haven't tested the coupling's effect on the formation energy against measurement, and it can differ much between functionals and between programs.", "The hull is built from a list of measured and predicted phases of these elements, in the same method. Most of those were relaxed by a learned potential and then loosely by DFT, which in a few left the potential's cell as it was.", "In our tests the cohesive energies of Th to Cm missed by up to 1 eV per atom.", "Without spin–orbit coupling, which lowers free atoms of Tl, Pb, Bi and Po, the cohesive energy is too high.", "A label such as S1 counts that element's sites, in the structure's order.", "The formation energy is relative to hcp Tl, fcc Ac, α-U and orthorhombic S₈.", "Our list of phases has no other structure of this formula, so none was compared.", "A partly filled 5f shell has several states in r²SCAN, and a calculation can end in one that is up to 0.1 eV per atom above the lowest, with another gap and another ranking of the magnetic orders.", "The moments on uranium are the spins alone, without the orbital moment, which opposes the spin and is usually as large or larger. The real moments on uranium, and their order, may be quite different, or they may vanish.", "Actinium and uranium have no stable isotopes, so this crystal is radioactive.", "r²SCAN+rVV10 can choose the wrong magnetic order, or give one to a crystal that really has none."], "structure": {"cell": {"a": 8.686, "c": 21.983}, "sites": [["Tl", "9d", 0.5, 0, 0.5], ["Ac", "9e", 0.5, 0, 0], ["U", "3a", 0, 0, 0], ["S", "6c", 0, 0, 0.2616], ["S", "18h", 0.1537, 0.8463, 0.0669]], "relaxed_in": "r²SCAN+rVV10", "before_relaxation": {"source": "a calculated one from the Alexandria database", "space_group": "R-3m", "cell": {"a": 8.707, "c": 22.43}, "sites": [["Tl", "9d", 0.5, 0, 0.5], ["Ac", "9e", 0.5, 0, 0], ["U", "3a", 0, 0, 0], ["S", "6c", 0, 0, 0.2629], ["S", "18h", 0.153, 0.847, 0.0653]]}}, "values": {"formation_energy_eV_per_atom": -1.709, "energy_above_hull_meV_per_atom": 99, "cohesive_energy_eV_per_atom": 4.99, "band_gap_eV": 0.6, "gap_is_direct": false, "least_direct_gap_eV": 0.76, "density_g_per_cm3": 6.2, "volume_Å3_per_atom": 31.92, "magnetic_order": "ferromagnetic", "kind_of_order_is_decided_in_this_method": true, "net_moment_μB_per_formula_unit": 2.0, "formation_energy_with_spin_orbit_eV_per_atom": -1.676, "band_gap_with_spin_orbit_eV": 0.54, "dimensions_of_bonding": 3, "is_polar": false, "nearest_neighbours_Å": {"U–S": 2.74, "Ac–S": 2.96, "Tl–S": 3.26}, "neighbours": {"Tl": "6 S at 3.26 Å [TlS₆ octahedron, angles 76 to 104°]", "Ac": "6 S (2 at 2.96 and 4 at 3.00 Å) [AcS₆ octahedron, angles 77 to 103°]", "U": "6 S at 2.74 Å [US₆ octahedron, angles 86 to 94°]", "S1": "3 Ac at 2.96 Å and 3 Tl at 3.26 Å", "S2": "1 U at 2.74 Å, 2 Ac at 3.00 Å and 2 Tl at 3.26 Å"}, "lowest_mixture_of_other_formulas": [{"formula": "TlAc5S8", "space_group": "I-4", "share_of_atoms": 0.424, "formation_energy_eV_per_atom": -2.343, "structure_is_by_analogy": true}, {"formula": "Tl4US4", "space_group": "C2/m", "share_of_atoms": 0.382, "formation_energy_eV_per_atom": -0.938, "structure_is_from": "Alexandria"}, {"formula": "Ac2US5", "space_group": "Pnma", "share_of_atoms": 0.194, "formation_energy_eV_per_atom": -2.349, "structure_is_by_analogy": true}], "energy_above_that_mixture_meV_per_atom": 99}, "notes_on_the_results": {"notes": ["Through its 6 S, Tl shares edges with 4 Tl, 4 Ac and 2 U, and corners with 6 Ac. Through its 6 S, Ac shares edges with 4 Tl, 4 Ac and 2 U, and corners with 6 Tl. Through its 6 S, U shares edges with 6 Tl and 6 Ac.", "A distortion to a lower symmetry strains the crystal by up to 0.2% and shifts atoms by up to 0.01 Å, which is averaged out in the structure that is given. Before that averaging, U has 6 S (2 at 2.72 and 4 at 2.75 Å).", "The band gap is indirect, from the zone-boundary point k = (0, 0, 1.5) to the zone-boundary point k = (0.5, 0, 0.5). Both edges of the gap belong to the majority spin. The least direct gap within one spin lies at the zone-boundary point k = (0.5, 0, 0.5). r²SCAN puts the filled 5f levels of uranium too high and the empty ones too low, so the real gap may be much wider than r²SCAN's. Here k is in the reciprocal axes of the conventional cell.", "Spin–orbit coupling changes the gap by at most a third, and on average narrows the direct gaps by under a third of the least one, so the bands are taken not to be inverted by it."]}, "run_times": {"relaxation_and_ground_state": ["The learned potential PET-OMat, first guess at the structure, which DFT may not use (15 atoms): 8 s on 4 vCPUs (AMD EPYC).", "r²SCAN+rVV10 single point, 2 runs (15 atoms): 39 s (100 k-points, light settings) and 1.9 min (25 k-points, spin-polarised) on 4 vCPUs (Intel Xeon).", "r²SCAN+rVV10 single point, 18 runs (spin-polarised): from 37 s (15 atoms, 50 k-points, light settings) to 2.9 min (30 atoms, 48 k-points) on 16 vCPUs, summing to 26 min.", "r²SCAN+rVV10 relaxation, 6 runs (spin-polarised): from 66 s (15 atoms, 6×6×6 k-mesh, 2 steps) to 26 min (30 atoms, 24 k-points, 11 steps) on 16 vCPUs, summing to 55 min.", "r²SCAN+rVV10 single point with band energies, 3 runs (15 atoms, spin-polarised): from 1.8 min (3×3×3 k-mesh, bands at 15 k-points) to 5.5 min (96 k-points, bands at 21 k-points) on 16 vCPUs (Intel Xeon), summing to 9.7 min.", "r²SCAN+rVV10+SOC single point with band energies, 2 runs (15 atoms, 3×3×3 k-mesh): 4.0 min (bands at 15 k-points) and 22 min (with a search for the band edges over many further k-points) on 16 vCPUs.", "Together these used 31 vCPU-hours."]}}